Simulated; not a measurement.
{"formula": "MoFe2ZnN", "space_group": "P4/mmm", "property": "magnetocrystalline anisotropy and orbital moments", "method": {"name": "r²SCAN with spin–orbit coupling, in the projected form, by second variation, summed by tetrahedra, without the spins' canting", "program": "dft", "known_error": "On 20 ferromagnetic metals in our tests, given their measured structures and orders, it had the measured easy direction for 16 and the anisotropy constant within a factor of two for 10, but another order can reverse its sign. r²SCAN has no unique form for spins that can tilt. On 60 random magnets with small cells, in the DFT code but with smearing, older PAW data and coarser k-meshes, the spin–orbit part in its multicollinear form, which we trust less, differed from the projected form's by a median of 21%, and had the other sign for 6."}, "notes": ["In the calculated order, spins are opposed in half of the Fe–Fe pairs at 2.71 Å and in half at 3.83 Å. The real crystal's pattern can be another.", "The anisotropy is for 0 K, and includes the dipolar energy. We haven't tested the orbital moments against measurements.", "The remaining notes are on the crystal's structure and ground state.", "r²SCAN can give a metal moments that are too large, or that the real one lacks, and can choose the wrong order.", "r²SCAN puts the magnetic metals Cr, Fe and Co too low in energy beside many of their compounds, so this crystal's energy above the hull may be too high."], "caution": "The crystal's structure or ground state is in some doubt; see the notes after the results.", "structure": {"cell": {"a": 3.827, "c": 4.068}, "sites": [["Mo", "1a", 0, 0, 0], ["Fe", "2e", 0, 0.5, 0.5], ["Zn", "1c", 0.5, 0.5, 0], ["N", "1b", 0, 0, 0.5]], "relaxed_in": "r²SCAN", "starting_structure": "a calculated one from the Alexandria database"}, "values": {"anisotropy_constant_MJ_per_m3": 2.2, "anisotropy_energy_meV_per_magnetic_atom": 0.41, "easy_axis": "c", "direction_is_clear_of_the_k_point_error": true, "orbital_moments_μB": {"spins along c": {"Fe": 0.078, "N": -0.004}, "spins along a": {"Fe": 0.059, "N": 0.0}}}, "ground_state": {"method": "r²SCAN", "program": "dft", "energy_above_hull_meV_per_atom": 137, "magnetic_order": "antiferromagnetic"}, "notes_on_the_results": {"notes": ["Spin–orbit coupling is added to the collinear state by second variation. In r²SCAN the spin moments within atomic spheres are Fe ±2.34 μB.", "The easy axis is c. Spins at right angles to it, along a, cost 0.41 meV per magnetic atom more, so K = 2.20 MJ/m³, to within about 0.10 from the k-points and how they are summed.", "In meV per magnetic atom, the energy along a less that along c is made of +0.385 from spin–orbit coupling in second variation with smearing, +0.037 from removing the smearing and −0.012 from the dipolar fields between the atoms (without a sample's shape). Half the change in each element's spin–orbit energy is Mo +0.063, Fe +0.309, Zn +0.009, N +0.000. That splits what two elements cause together equally between them, and would add up to the first part if second order were exact.", "Orbital moments are means over a site's atoms, projected on orthogonalised (Löwdin) atomic orbitals, in second variation, and positive where parallel to the atom's spin.", "The dipolar part is summed over the spin density of the run without spin–orbit coupling. It leaves out each atom's field on itself, taking an atom to be all the points that lie nearest to it.", "In its projected form, r²SCAN sees the spin density only along the direction that is being tested, so a tilt of the spins away from that direction has no exchange field. Symmetry lets the spins cant when they lie along some of these directions. The projected form leaves out the energy of that canting, which can exceed the whole anisotropy, and reverse its sign.", "The finest k-mesh has 1,728 points. The directions' energies are summed on it by tetrahedra, which have no smearing but converge more slowly with the k-mesh. The density, the spin and orbital moments and the elements' shares have a Gaussian smearing of 0.1 eV. The PAW data and the cutoff, of 561 eV, are the defaults of the DFT code.", "The remaining notes are on the crystal's structure and ground state.", "In its magnetic order, a distortion shifts atoms by up to 0.02 Å, which is averaged out in the structure that is given."]}, "run_times": {"this_property": ["r²SCAN single point (20 atoms, 6×6×6 k-mesh, spin-polarised): 42 s on 8 vCPUs (Intel Xeon).", "NumPy and SciPy, dipolar sum over the spin density: 12 s on 8 vCPUs (Intel Xeon).", "r²SCAN single point with force-theorem magnetic anisotropy, continued from the converged state (20 atoms, 6×6×6 k-mesh, 12×12×12 k-mesh for the non-self-consistent bands, spin-polarised): 5.5 min on 8 vCPUs (Intel Xeon).", "Together these used 51 vCPU-minutes."]}}